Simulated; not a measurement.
{"formula": "C8H10ClN3O2", "space_group": "P-1", "property": "Bader charges", "method": {"name": "r²SCAN+rVV10, with Bader's analysis of the density", "program": "our DFT code", "known_error": "In our tests on over 100 crystals, our DFT code's and VASP's mean charges of an element differed by 0.01 e in the median, and by about 0.3 e at most, in perchlorates, where our DFT code's match a calculation with all the electrons."}, "notes": ["Sites are numbered by element in the order of the structure's list, and are given only where an element's atoms differ by 0.05 e or more.", "A Bader charge is not an oxidation state: in a salt it's usually smaller, and in an alloy it also counts how the atoms share the space.", "Our own script averages the atoms' charges, and gives any maximum of the density on a bond between two like atoms of a non-metal or metalloid to those atoms.", "The remaining notes are on the crystal's structure and ground state.", "In a crystal of molecules, the gap in r²SCAN+rVV10 was typically 35 to 45% narrower than by G₀W₀ in our tests."], "values": {"mean_charges_e": {"C": 0.56, "H": 0.29, "O": -1.25, "N": -1.34, "Cl": -0.78}, "charges_of_unlike_sites_e": {"C1": 0.03, "C2": 0.28, "C3": 0.46, "C4": 1.59, "C5": -0.01, "C6": 0.51, "C7": 1.59, "C8": 0.02, "H1": 0.13, "H2": 0.49, "H3": 0.49, "H4": 0.14, "H5": 0.14, "H6": 0.19, "H7": 0.12, "H8": 0.49, "H9": 0.49, "H10": 0.18}, "mean_basin_volumes_Å3": {"C": 8.8, "H": 4.2, "O": 17.5, "N": 14.8, "Cl": 36.1}}, "structure": {"cell": {"a": 5.364, "b": 8.017, "c": 11.292, "alpha": 80.74, "beta": 85.17, "gamma": 72.57}, "sites": [["C", "2i", 0.0271, 0.0743, 0.1201], ["C", "2i", 0.0733, 0.214, 0.6024], ["C", "2i", 0.0655, 0.937, 0.2136], ["C", "2i", 0.1608, 0.7731, 0.4703], ["C", "2i", 0.2064, 0.7902, 0.8839], ["C", "2i", 0.3415, 0.9306, 0.6968], ["C", "2i", 0.3621, 0.3546, 0.2217], ["C", "2i", 0.3913, 0.7916, 0.7899], ["H", "2i", 0.0263, 0.3325, 0.646], ["H", "2i", 0.0571, 0.5237, 0.1294], ["H", "2i", 0.0531, 0.5968, 0.6015], ["H", "2i", 0.1787, 0.0742, 0.0503], ["H", "2i", 0.2517, 0.2063, 0.5469], ["H", "2i", 0.2408, 0.8256, 0.2191], ["H", "2i", 0.2431, 0.6832, 0.9583], ["H", "2i", 0.2869, 0.3778, 0.0433], ["H", "2i", 0.3683, 0.6184, 0.6096], ["H", "2i", 0.4773, 0.9397, 0.6218], ["O", "2i", 0.2912, 0.3989, 0.323], ["O", "2i", 0.3055, 0.867, 0.4381], ["N", "2i", 0.1195, 0.0631, 0.6976], ["N", "2i", 0.2005, 0.6461, 0.5648], ["N", "2i", 0.2333, 0.4281, 0.1228], ["Cl", "2i", 0.3256, 0.2975, 0.8661]], "relaxed_in": "r²SCAN+rVV10", "starting_structure": "a measured one from the Crystallography Open Database"}, "ground_state": {"method": "r²SCAN+rVV10", "program": "our DFT code", "energy_above_hull_meV_per_atom": 186, "magnetic_order": "none"}, "run_times": {"this_property": ["Our DFT code, r²SCAN+rVV10 single point with Bader charges (48 atoms, 96 k-points): 30 s on 16 vCPUs (AMD EPYC)."]}}